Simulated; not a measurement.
{"formula": "K2CaMgBr6", "space_group": "P2_1/c", "property": "band gap", "method": {"name": "HSE06, without phonons or spin–orbit coupling, but for the values that name the coupling", "program": "dft"}, "notes": ["The change that spin–orbit coupling makes to the gap is from HSE06 made self-consistent with it."], "structure": {"cell": {"a": 7.342, "b": 7.746, "c": 12.91, "beta": 124.43}, "sites": [["K", "4e", 0.2791, 0.0786, 0.7519], ["Ca", "2a", 0, 0, 0], ["Mg", "2d", 0.5, 0, 0.5], ["Br", "4e", 0.163, 0.018, 0.2597], ["Br", "4e", 0.2476, 0.6873, 0.0475], ["Br", "4e", 0.3659, 0.2054, 0.0481]], "relaxed_in": "r²SCAN+rVV10", "starting_structure": "a calculated one from the Alexandria database"}, "values": {"band_gap_eV": 5.68, "gap_type": "direct", "valence_top_at": "Γ", "conduction_bottom_at": "Γ", "least_direct_gap_eV": 5.68, "band_gap_with_spin_orbit_eV": 5.51, "least_direct_gap_with_spin_orbit_eV": 5.51}, "ground_state": {"method": "r²SCAN+rVV10", "program": "dft", "energy_above_hull_meV_per_atom": 17, "band_gap_eV": 5.2, "magnetic_order": "none"}, "notes_on_the_results": {"on_the_method": {"known_error": "In our tests on ten ionic halides to which it gave 4 to 6 eV, HSE06 was 1.1 to 2.6 eV narrower than the measured band gap."}}, "run_times": {"this_property": ["HSE06 single point with band energies (20 atoms, 8 k-points, bands at 5 k-points): 36 s on 16 vCPUs (Intel Xeon).", "r²SCAN+SOC single point with band energies (20 atoms, 12 k-points, with a search for the band edges over many further k-points): 29 s on 16 vCPUs (Intel Xeon).", "HSE06+SOC single point (20 atoms, 8 k-points): 2.1 min on 16 vCPUs (Intel Xeon).", "r²SCAN single point (20 atoms, 18 k-points): 15 s on 4 vCPUs (Intel Xeon).", "r²SCAN single point (20 atoms, 72 k-points): 12 s on 16 vCPUs (Intel Xeon).", "r²SCAN single point with band energies, 2 runs (20 atoms, 18 k-points): 10 s (bands at 25 k-points) and 20 s (bands at 53 k-points) on 16 vCPUs (Intel Xeon).", "Together these used 64 vCPU-minutes."]}}